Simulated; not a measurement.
{"title": "HF splitting its H–F bond over Ga and NH, with NH₃ as the proton's relay, on GaN(10-10), with one NH₂ on each top Ga and one H on each top N", "sort": "an etchant's dissociation", "process": "chemical etching, by neutral molecules or atoms in a vacuum, with no ions, light or solvent", "equation": "*Ga + *NH + HF(g) + NH₃(g) → *Ga–F + *NH–H + NH₃(g)", "notation": "A star marks an atom that is bound to the rest of the solid, a dot a dangling bond, and (g) one molecule or atom in the gas.", "surface": "GaN(10-10), with one NH₂ on each top Ga and one H on each top N.", "molecules": ["HF, hydrogen fluoride", "NH₃, ammonia"], "series": [{"series": "A molecule parts over two of the surface's atoms (the etchant: HF; the surface: GaN(10-10), with one NH₂ on each top Ga and one H on each top N; the atoms to which its halves are drawn: Ga and NH)", "what_changes": "the proton's relay", "here": "NH₃"}, {"series": "A molecule parts over two of the surface's atoms (the etchant: HF; the proton's relay: NH₃; the atoms to which its halves are drawn: a cation and NH)", "what_changes": "the surface and its site", "here": "GaN(10-10), with one NH₂ on each top Ga and one H on each top N; Ga and NH"}], "method": {"slab": "The slab was cut from the bulk crystal, with 4 bilayers and the same ending on its back. That and the lowest 2 bilayers are held. The best arrangements from annealing with the learned potential PET-MAD-S were at most 0.01 eV lower in DFT. For this record DFT relaxed all but the 72 held atoms of the slab's 144 (Ga₄₈N₆₀H₃₆), in a periodic cell of 10.85 by 10.35 Å at 118° (0.99 nm²) that is 30 Å high. The cell's sides and the held atoms' places were set beforehand, with our DFT code, another plane-wave PAW code.", "dft": "Plane-wave PAW DFT in VASP 6.6.1, with a cutoff of 500 eV, the Γ point alone, Gaussian smearing of 0.01 eV and a dipole correction. Each gas is one molecule in a box, at the same cutoff. The PAW datasets are VASP's F_GW_new, Ga_d, H_GW and N_GW_new, whose projectors are applied in real space on slabs. Structures were converged on r²SCAN+rVV10's own forces, to 0.03 eV/Å unless a doubt says otherwise, by our optimiser, in which a learned potential only chooses the next point. Each energy is then a single point from a fresh start, with its total moment held at a whole number. Where a closed shell on a slab had orbitals that polarise easily, or a narrow gap, a start with opposed moments was tried too, and a triplet if that won, if the gap was narrow or, in r²SCAN+rVV10, if one atom had filled and empty levels close together. A molecule with a small gap was tried at other total moments. Other methods began from r²SCAN+rVV10's moments, and on a slab kept an open shell's total. The lowest state is given, and that search can miss a lower one. The values in HSE06-D3(BJ), rev-vdW-DF2 and RPBE are such single points on r²SCAN+rVV10's structures, and not those methods' own minima or saddles. RPBE has no dispersion term, so can put a state that dispersion binds, as it does a large adsorbed molecule, far too high. Short launches in RPBE start each run, seed its spins, and print the charges of r²SCAN+rVV10's orbitals, which they then hold still. Their energies and forces, of which VASP can warn, aren't used. HSE06's exact exchange is on VASP's coarser grid (PRECFOCK = Fast), which by an estimate puts about 1% of such cases off by 0.02 to 0.05 eV, or over 10% of a small value.", "search": "Paths were searched with the potential PET-MAD (PET-MAD-S 1.6, learned from r²SCAN without spin), with D3(BJ) added. From 6 choices of reacting atoms it relaxed 208 poses with the bonds half made, tried to climb from 22 of them to saddles, and drove the bonds from 16 other starts, and found 5 paths, repeats included. The choices were of these sorts: over two bonded atoms; over two atoms that aren't bonded. 5 of the lowest paths were then tried in DFT. The record gives one that runs downhill from the gas if there is one, and otherwise the lowest, preferring those without side reactions. Each saddle has a negative curvature in DFT, and was followed down on both sides. A lower path, or another reaction altogether, may exist. Any barrier between the gas and the path's start wasn't searched for in DFT. Beside those counts, a second search from 31 new starts, with another learned potential, offered DFT two further paths. The lowest product was also sought by a second search, from new starts.", "zero_point_terms": "They are harmonic, from the vibrations of 19 atoms at and around the reacting bonds, with all the others held. DFT's are from central differences of 0.03 Å, which soften the turning of an X–H, so that a free H₂'s or HF's reads up to about 200i cm⁻¹. "}, "known_errors": ["This sort of step hasn't been checked against measurements. Where 17 saddles from the same search were set against experiments, mostly for small molecules on silicon and metals, r²SCAN+rVV10's energy from the gas was off by 0.38 eV on average (70% of their mean size), and too low in 16. These checks, and any counts of repeated searches, are from calculations in our DFT code, another code. The quickest 26 of 28 steps that were searched afresh in both codes had the same sort of outcome, though in one a search found only a part of the path. Their r²SCAN+rVV10 barriers and other energies differed by a mean 0.018 eV (under 2%), and by at most 0.05 eV but for two reaction energies (0.13 and 0.28 eV), whose searches probably found different products. The other 2 weren't compared.", "In a random 44 steps with a whole barrier, a harder search from another seed moved that by a mean 0.04 eV (3%), and lowered no highest saddle by over 0.05 eV, but in two it found only a barrier 0.3 or 0.5 eV (5 or 48%) higher. Of eight with a partial or stray path, it lowered one by 1.05 eV (75% of those barriers' mean). Of 11 with no barrier, it gave a saddle in one. ", "Energies are electronic ones, extrapolated to no smearing, with no zero-point, thermal or entropy terms and no spin–orbit coupling. They hold for this slab and coverage, and the slab's size wasn't varied for this case."], "doubts": ["Some of these results are doubtful; see the notes after them."], "reacting_bonds": {"mechanism_searched": "The molecule's F goes to Ga. Its H goes to NH. The proton goes by way of NH₃, which takes it and gives up one of its own.", "site_and_mechanism": "over two atoms that aren't bonded", "bonds_to_form": ["Ga85–F145", "N147–H146", "N96–H148"], "bonds_to_break": ["F145–H146", "N147–H148"]}, "outcome": "Two saddles were found on the path. The step's largest rise is from intermediate 2 to the products apart.", "values": [{"quantity": "barrier, for a later part of the step, with further reactions", "definition": "The energy of saddle 2 less that of intermediate 2. It's the path's largest rise from a minimum to a later saddle. It isn't that of the equation as written, since other bonds have changed too (in saddle 2, N96–H120 parted or parting).", "eV": {"r²SCAN+rVV10": 0.51, "HSE06-D3(BJ)": 0.62, "rev-vdW-DF2": 0.61, "RPBE": 0.68}}, {"quantity": "saddle's energy from the gas, for a later part of the step, with further reactions", "definition": "The energy of saddle 1 less that of the reactants apart. It's negative where the saddle lies below the gas's level. It isn't that of the equation as written, since other bonds have changed too (in saddle 1, N96–H120 parted or parting).", "eV": {"r²SCAN+rVV10": -0.74, "HSE06-D3(BJ)": -0.58, "rev-vdW-DF2": -0.68, "RPBE": 0.22}}, {"quantity": "reverse barrier, for a part of the step, with further reactions", "definition": "The energy of saddle 1 less that of intermediate 2. It's the largest such rise on the way back from the path's end. It isn't that of the equation as written, since other bonds have changed too (in saddle 1, N96–H120 parted or parting).", "eV": {"r²SCAN+rVV10": 0.67, "HSE06-D3(BJ)": 0.73, "rev-vdW-DF2": 0.63, "RPBE": 0.73}}, {"quantity": "largest rise, with further reactions", "definition": "Each method's own largest rise from one state to a later one, between the reactants and the products, among the states that it calculated. In r²SCAN+rVV10 it's from intermediate 2 to the products apart. It isn't that of the equation as written, since other bonds have changed too (in the surface after the step, N96–H120 parted).", "eV": {"r²SCAN+rVV10": 1.26, "HSE06-D3(BJ)": 1.39, "rev-vdW-DF2": 1.34, "RPBE": 1.01}}, {"quantity": "adsorption energy", "definition": "The energy of the adsorbed complex less that of the reactants apart. It's negative where the gas binds, before it reacts. Only places near the reacting sites were searched.", "eV": {"r²SCAN+rVV10": -1.22, "HSE06-D3(BJ)": -1.08, "rev-vdW-DF2": -1.06, "RPBE": -0.34}}, {"quantity": "reaction energy, with further reactions", "definition": "The energy of the products apart less that of the reactants apart. It's negative where the step releases energy. The surface after was relaxed from this path's end, and may not be in its lowest form. It isn't that of the equation as written, since other bonds have changed too (in the surface after the step, N96–H120 parted).", "eV": {"r²SCAN+rVV10": -0.16, "HSE06-D3(BJ)": 0.07, "rev-vdW-DF2": 0.03, "RPBE": 0.5}}, {"quantity": "reaction energy before anything leaves, with further reactions", "definition": "The energy of the path's end less that of the reactants apart. It isn't that of the equation as written, since other bonds have changed too (in the path's end, N96–H120 parted).", "eV": {"r²SCAN+rVV10": -0.94, "HSE06-D3(BJ)": -0.72, "rev-vdW-DF2": -0.71, "RPBE": 0.14}}, {"quantity": "desorption energy of what leaves, with further reactions", "definition": "The energy of the products apart less that of the path's end. It includes the surface's relaxation afterwards, and no barrier to it was searched for. It isn't that of the equation as written, since other bonds have changed too (in the surface after the step, N96–H120 parted; in the path's end, N96–H120 parted).", "eV": {"r²SCAN+rVV10": 0.78, "HSE06-D3(BJ)": 0.79, "rev-vdW-DF2": 0.74, "RPBE": 0.37}}], "notes": ["Where two minima follow each other on the path, the saddle between them wasn't located. They can differ in conformation or in bonding.", "A separate search over sites and conformers found no product of this equation alone that lies more than 0.05 eV below this path's.", "No rate is given, since the barrier or the vibrations that were calculated don't support one."], "states": {"about": "All of these are r²SCAN+rVV10's, unless a key names another method. An atom's number is its place in the cell, and a bonded neighbour is any atom within about 1.3 times the sum of the covalent radii, which at a saddle can be a mere contact. Energies count from the surface before the step, with any arriving gas far away. An imaginary wavenumber is from DFT's curvature along a direction that the optimiser's model gave, so its size is roughly a lower limit. Stiff vibrations are the harmonic ones above 1300 cm⁻¹, of the atoms around the reacting bonds alone. A slab's gap and edges are those of the whole thin slab at its k-points, surface states and underside included, so they aren't the material's own. Where a molecule has no bound empty level, its LUMO is a state of its box. The dipole is the whole cell's, and is positive where its positive end is on top. Bader's charges are from VASP's smooth valence density, in basins that critic2 found, and in tests lay up to 0.23 e from those of our DFT code (about 6% of Si's, and 10% of H's). ", "in_order": [{"state": "the surface before the step", "is": "a minimum", "stiff_vibrations_per_cm": [1574, 3323, 3341, 3394, 3513], "bonded_neighbours_Å": {"Ga85": "N97 1.89, N79 1.95, N81 1.96, N91 1.96", "N96": "H120 1.03, Ga74 1.94, Ga77 1.94, Ga90 1.96"}, "bader_charges_e": {"Ga85": 1.64, "N96": -1.54}, "gap_eV": {"r²SCAN+rVV10": 2.56, "HSE06-D3(BJ)": 3.57}, "band_edges_from_the_vacuum_eV": {"r²SCAN+rVV10": {"highest_filled": -5.09, "lowest_empty": -2.53}, "HSE06-D3(BJ)": {"highest_filled": -5.73, "lowest_empty": -2.15}}, "dipole_e_Å": 0.3}, {"state": "the first arriving gas", "is": "a molecule of HF", "lengths_Å": {"F145–H146": 0.92}, "stiff_vibrations_per_cm": [4055], "bonded_neighbours_Å": {"F145": "H146 0.92", "H146": "F145 0.92"}, "bader_charges_e": {"F145": -0.77, "H146": 0.77}, "homo_lumo_gap_eV": {"r²SCAN+rVV10": 9.72, "HSE06-D3(BJ)": 10.73}}, {"state": "the second arriving gas", "is": "a molecule of NH₃", "lengths_Å": {"N147–H148": 1.01}, "stiff_vibrations_per_cm": [1663, 1665, 3449, 3570, 3574], "bonded_neighbours_Å": {"N147": "H149 1.01, H148 1.01, H150 1.01", "H148": "N147 1.01"}, "bader_charges_e": {"N147": -1.23, "H148": 0.41}, "homo_lumo_gap_eV": {"r²SCAN+rVV10": 6.21, "HSE06-D3(BJ)": 6.75}}, {"state": "the adsorbed complex", "is": "a minimum off the path, the lowest that was found with the gas whole, which may lie at another site", "energy_eV": -1.22, "lengths_Å": {"N147–H146": 1.46, "F145–H146": 1.03, "N147–H148": 1.03, "H148–N100": 2.14, "F145–H113": 2.14}, "bonded_neighbours_Å": {"N100": "H101 1.02, H102 1.03, Ga86 1.90", "H113": "N112 1.02", "F145": "H146 1.03", "H146": "F145 1.03", "N147": "H149 1.01, H150 1.03, H148 1.03", "H148": "N147 1.03"}, "bader_charges_e": {"N100": -1.39, "H113": 0.44, "F145": -0.82, "H146": 0.69, "N147": -1.34, "H148": 0.48, "sum over the atoms from the gas": -0.07}, "gap_eV": {"r²SCAN+rVV10": 2.57, "HSE06-D3(BJ)": 3.57}, "dipole_e_Å": 0.39}, {"state": "the path's start", "is": "a minimum", "energy_eV": -0.84, "lengths_Å": {"Ga85–F145": 3.48, "N147–H146": 1.12, "N96–H148": 1.85, "F145–H146": 1.39, "N147–H148": 1.06}, "other_bonds_since_the_reactants": "N109–H120 formed, and N96–H120 parted"}, {"state": "saddle 1", "is": "a saddle", "energy_eV": -0.74, "lengths_Å": {"Ga85–F145": 3.42, "N147–H146": 1.06, "N96–H148": 1.4, "F145–H146": 1.6, "N147–H148": 1.25}, "angles_deg": {"H146–F145–Ga85": 81, "F145–H146–N147": 175, "H148–N147–H146": 114, "N147–H148–N96": 164}, "imaginary_wavenumber_per_cm": 914, "bonded_neighbours_Å": {"Ga85": "N97 1.90, N91 1.95, N79 1.95, N81 1.96", "N96": "Ga77 1.91, Ga74 1.91, Ga90 1.94", "F145": "none", "H146": "N147 1.06", "N147": "H150 1.01, H149 1.04, H146 1.06, H148 1.25", "H148": "N147 1.25"}, "bader_charges_e": {"Ga85": 1.63, "N96": -1.58, "F145": -0.83, "H146": 0.57, "N147": -1.36, "H148": 0.51}, "gap_eV": {"r²SCAN+rVV10": 2.55, "HSE06-D3(BJ)": 3.55}, "dipole_e_Å": 0.31, "other_bonds_since_the_reactants": "N109–H120 formed, and N96–H120 parted"}, {"state": "intermediate 1", "is": "a minimum", "energy_eV": -1.34, "lengths_Å": {"Ga85–F145": 3.44, "N147–H146": 1.03, "N96–H148": 1.03, "F145–H146": 2.0, "N147–H148": 2.22}, "other_bonds_since_the_reactants": "N109–H120 formed, and N96–H120 parted"}, {"state": "intermediate 2", "is": "a minimum", "energy_eV": -1.42, "lengths_Å": {"Ga85–F145": 3.46, "N147–H146": 1.03, "N96–H148": 1.02, "F145–H146": 1.93, "N147–H148": 2.23}, "bonded_neighbours_Å": {"Ga85": "N97 1.90, N91 1.94, N79 1.96, N81 1.96", "N96": "H148 1.02, Ga77 1.93, Ga74 1.94, Ga90 1.97", "F145": "none", "H146": "N147 1.03", "N147": "H150 1.02, H149 1.03, H146 1.03", "H148": "N96 1.02"}, "bader_charges_e": {"Ga85": 1.63, "N96": -1.54, "F145": -0.84, "H146": 0.49, "N147": -1.36, "H148": 0.46}, "gap_eV": {"r²SCAN+rVV10": 2.57, "HSE06-D3(BJ)": 3.58}, "dipole_e_Å": 0.15, "other_bonds_since_the_reactants": "N109–H120 formed, and N96–H120 parted"}, {"state": "saddle 2", "is": "a saddle", "energy_eV": -0.9, "lengths_Å": {"Ga85–F145": 2.3, "N147–H146": 1.02, "N96–H148": 1.02, "F145–H146": 2.81, "N147–H148": 2.32}, "angles_deg": {"H146–F145–Ga85": 80, "F145–H146–N147": 163, "H148–N147–H146": 115, "N147–H148–N96": 147}, "bonded_neighbours_Å": {"Ga85": "N97 1.91, N81 1.97, N91 1.97, N79 2.06, F145 2.30", "N96": "H148 1.02, Ga77 1.93, Ga74 1.94, Ga90 1.97", "F145": "Ga85 2.30", "H146": "N147 1.02", "N147": "H150 1.02, H146 1.02, H149 1.03", "H148": "N96 1.02"}, "bader_charges_e": {"Ga85": 1.69, "N96": -1.53, "F145": -0.84, "H146": 0.43, "N147": -1.33, "H148": 0.44}, "gap_eV": {"r²SCAN+rVV10": 2.56, "HSE06-D3(BJ)": 3.56}, "dipole_e_Å": 0.41, "other_bonds_since_the_reactants": "N109–H120 formed, and N96–H120 parted"}, {"state": "the path's end", "is": "a minimum", "energy_eV": -0.94, "lengths_Å": {"Ga85–F145": 2.23, "N147–H146": 1.02, "N96–H148": 1.02, "F145–H146": 4.43, "N147–H148": 2.22}, "bonded_neighbours_Å": {"Ga85": "N97 1.92, N81 1.96, N91 1.98, N79 2.04, F145 2.23", "N96": "H148 1.02, Ga74 1.94, Ga77 1.95, Ga90 1.97", "F145": "Ga87 2.10, Ga85 2.23", "H146": "N147 1.02", "N147": "H150 1.02, H146 1.02, H149 1.04", "H148": "N96 1.02"}, "bader_charges_e": {"Ga85": 1.7, "N96": -1.54, "F145": -0.83, "H146": 0.41, "N147": -1.31, "H148": 0.45}, "gap_eV": {"r²SCAN+rVV10": 2.54, "HSE06-D3(BJ)": 3.54}, "dipole_e_Å": 0.55, "other_bonds_since_the_reactants": "Ga87–F145 and N109–H120 formed, and N96–H120 parted"}, {"state": "the surface after the step", "is": "a minimum", "lengths_Å": {"Ga85–F145": 2.24, "N96–H148": 1.02}, "stiff_vibrations_per_cm": [1305, 1579, 2799, 3442, 3453, 3454, 3507], "bonded_neighbours_Å": {"Ga85": "N97 1.92, N81 1.96, N91 1.99, N79 2.04, F145 2.24", "N96": "H148 1.02, Ga74 1.94, Ga77 1.95, Ga90 1.98", "F145": "Ga87 2.08, Ga85 2.24", "H148": "N96 1.02"}, "bader_charges_e": {"Ga85": 1.7, "N96": -1.51, "F145": -0.83, "H148": 0.4}, "gap_eV": {"r²SCAN+rVV10": 2.53, "HSE06-D3(BJ)": 3.53}, "band_edges_from_the_vacuum_eV": {"r²SCAN+rVV10": {"highest_filled": -5.04, "lowest_empty": -2.51}, "HSE06-D3(BJ)": {"highest_filled": -5.68, "lowest_empty": -2.15}}, "dipole_e_Å": 0.34, "other_bonds_since_the_reactants": "Ga87–F145 and N109–H120 formed, and N96–H120 parted"}, {"state": "the leaving gas", "is": "a molecule of NH₃", "lengths_Å": {"N147–H146": 1.01}, "stiff_vibrations_per_cm": [1664, 1666, 3453, 3575, 3576], "bonded_neighbours_Å": {"H146": "N147 1.01", "N147": "H146 1.01, H149 1.01, H150 1.01"}, "bader_charges_e": {"H146": 0.42, "N147": -1.25}, "homo_lumo_gap_eV": {"r²SCAN+rVV10": 6.2, "HSE06-D3(BJ)": 6.75}}]}, "structures": {"about": "Positions in Å of the reacting groups and the atoms that hold them, with the vacuum along +z. The minima and saddles are r²SCAN+rVV10's. The slab is periodic in its plane, so two bonded atoms may be printed a cell apart.", "the path's start": "Ga74 -4.97 9.05 16.67; Ga77 -7.67 7.60 16.67; N79 -3.41 6.26 16.65; N81 -0.60 7.78 16.63; Ga85 -2.29 7.55 17.59; Ga87 0.50 9.06 17.60; Ga90 -5.13 6.09 17.59; N91 -3.22 9.26 17.49; N96 -6.03 7.78 17.59; N97 -1.89 6.99 19.36; F145 -3.12 9.64 20.25; H146 -4.21 8.77 20.32; N147 -5.12 8.13 20.28; H148 -5.59 8.21 19.33; H149 -4.91 7.10 20.29; H150 -5.75 8.37 21.03", "saddle 1": "Ga74 -4.96 9.07 16.65; Ga77 -7.67 7.60 16.68; N79 -3.41 6.26 16.64; N81 -0.60 7.78 16.63; Ga85 -2.29 7.55 17.59; Ga87 0.49 9.06 17.60; Ga90 -5.11 6.05 17.58; N91 -3.22 9.27 17.48; N96 -6.01 7.77 17.60; N97 -1.91 7.01 19.36; F145 -3.11 9.71 20.11; H146 -4.41 8.77 20.15; N147 -5.28 8.17 20.09; H148 -5.76 8.10 18.94; H149 -5.04 7.17 20.22; H150 -5.92 8.45 20.83", "saddle 2": "Ga74 -4.96 9.10 16.59; Ga77 -7.76 7.60 16.61; N79 -3.39 6.30 16.66; N81 -0.59 7.79 16.70; Ga85 -2.24 7.61 17.76; Ga87 0.46 9.09 17.71; Ga90 -5.07 6.02 17.57; N91 -3.27 9.26 17.45; N96 -6.03 7.74 17.47; N97 -2.00 6.54 19.33; F145 -1.48 9.17 19.26; H146 -4.02 8.64 20.35; N147 -5.01 8.41 20.45; H148 -6.11 8.02 18.45; H149 -5.06 7.39 20.29; H150 -5.22 8.56 21.43", "the path's end": "Ga74 -4.96 9.10 16.60; Ga77 -7.76 7.61 16.61; N79 -3.39 6.30 16.65; N81 -0.59 7.78 16.69; Ga85 -2.24 7.58 17.74; Ga87 0.41 9.08 17.80; Ga90 -5.07 6.02 17.56; N91 -3.26 9.26 17.48; N96 -6.03 7.74 17.48; N97 -2.10 6.52 19.34; F145 -1.23 9.02 19.11; H146 -5.15 8.47 21.11; N147 -5.93 7.99 20.68; H148 -6.15 8.00 18.47; H149 -5.57 7.07 20.35; H150 -6.59 7.80 21.43"}, "notes_on_the_results": {"doubts": ["At the path's start F145–H146 parted already. No saddle was located for that, and one may lie higher.", "By the path's start, N96–H120 parted too. The equation doesn't show that, and the energies include it.", "One of the potential's lowest adsorbed complexes reacted as DFT relaxed it, by this step or another, so there may be a way with no barrier."]}, "run_times": ["search for the step's paths with the learned potential PET-MAD and D3(BJ) (150 atoms): 13,373 s on 16 vCPUs (AMD EPYC).", "starts for a second search with the learned potential PET-MAD and D3(BJ) (150 atoms): 417 s on 8 vCPUs (AMD EPYC).", "searches for saddles and their ends with a learned potential, and not DFT (150 atoms): 126 s on one shared H100.", "single points on a second search's paths with the learned potential PET-MAD and D3(BJ) (150 atoms): 674 s on 4 vCPUs (AMD EPYC).", "r²SCAN+rVV10 relaxation in VASP, with the learned potential PET-MAD choosing the steps, 12 runs (144 to 150 atoms): 507 to 1,765 s each on 32 vCPUs (AMD EPYC, Intel Xeon).", "r²SCAN+rVV10 single point in VASP, after a rough start in RPBE, 18 runs (144 to 150 atoms): 300 to 1,058 s each on 32 vCPUs (AMD EPYC, Intel Xeon).", "r²SCAN+rVV10 relaxation of a molecule in VASP, with the learned potential PET-MAD choosing the steps, 4 runs (2 to 4 atoms): 66 to 112 s each on 8 vCPUs (AMD EPYC, Intel Xeon).", "r²SCAN+rVV10 single point of a molecule in VASP, after a rough start in RPBE, 4 runs (2 to 4 atoms): 81 to 102 s each on 8 vCPUs (AMD EPYC).", "r²SCAN+rVV10 search for saddles and their ends in VASP, with the learned potential PET-MAD choosing the steps (150 atoms): 11,417 s on 32 vCPUs (AMD EPYC).", "search for the lowest product with the learned potential PET-MAD and D3(BJ), 2 runs (146 to 150 atoms): 409 to 443 s each on 16 vCPUs (AMD EPYC, Intel Xeon).", "first guesses at the step's saddles with the learned potential PET-MAD and D3(BJ) (146 atoms): 314 s on 16 vCPUs (AMD EPYC).", "relaxations with a learned potential, and not DFT (146 atoms): 54 s on one shared H100.", "checks of the proposed structures with the learned potential PET-MAD and D3(BJ) (146 atoms): 28 s on 8 vCPUs (AMD EPYC).", "rev-vdW-DF2 single point of a molecule in VASP, after a rough start in RPBE, 3 runs (2 to 4 atoms): 33 to 34 s each on 8 vCPUs (AMD EPYC).", "RPBE single point of a molecule in VASP, after a rough start in RPBE, 3 runs (2 to 4 atoms): 18 to 21 s each on 8 vCPUs (AMD EPYC).", "HSE06-D3(BJ) single point of a molecule in VASP, after a rough start in RPBE, 3 runs (2 to 4 atoms): 24 to 30 s each on 8 vCPUs (AMD EPYC).", "rev-vdW-DF2 single point in VASP, after a rough start in RPBE, 7 runs (144 to 150 atoms): 342 to 417 s each on 16 vCPUs (AMD EPYC, Intel Xeon).", "RPBE single point in VASP, after a rough start in RPBE, 7 runs (144 to 150 atoms): 232 to 425 s each on 16 vCPUs (AMD EPYC).", "HSE06-D3(BJ) single point in VASP, after a rough start in RPBE, 7 runs (144 to 150 atoms): 778 to 1,372 s each on 32 vCPUs (AMD EPYC).", "r²SCAN+rVV10 force constants by finite differences in VASP, 7 runs (144 to 150 atoms): 8,275 to 26,409 s each on 32 vCPUs (AMD EPYC, Intel Xeon).", "r²SCAN+rVV10 force constants by finite differences in VASP, 3 runs (2 to 4 atoms): 263 to 444 s each on 8 vCPUs (AMD EPYC)."]}